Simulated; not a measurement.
{"formula": "Y6IrI10", "space_group": "P-1", "property": "band gap", "method": {"name": "HSE06, without phonons or spin–orbit coupling, but for the values that name the coupling", "program": "dft", "known_error": "We have no test on such magnets, and in our tests on 44 magnetic insulators of 3d metals HSE06 missed the measured gap by 0.7 eV on average."}, "notes": ["The least direct gap is taken within one spin.", "In our tests on eight semiconductors of Ru or Ir, HSE06's gaps were 0.3 eV wider than measured on average, and r²SCAN's were the nearer in six.", "HSE06's band edges were sought on its k-mesh, at points where the ground state's bands lie at or near their edges, and where its own levels pointed to a narrower gap. So a place that symmetry doesn't fix is usually taken from those bands, and is only rough.", "That is with the moments along c, and is only an estimate, since a magnet's band edges may be other states in the two methods.", "Coordinates of k are in the reciprocal axes of the conventional cell.", "The remaining notes are on the crystal's structure and ground state.", "r²SCAN+rVV10 can choose the wrong magnetic order, or give one to a crystal that really has none."], "caution": "The crystal's structure or ground state is in some doubt; see the notes after the results.", "values": {"band_gap_eV": 0.55, "gap_type": "indirect", "valence_top_at": "zone-boundary point k = (0.5, −0.5, 0)", "conduction_bottom_at": "near k = (0.15, 0.18, 0.02)", "least_direct_gap_eV": 0.59, "least_direct_gap_at": "Γ", "band_gap_with_spin_orbit_eV": 0.51}, "structure": {"cell": {"a": 7.621, "b": 9.524, "c": 9.621, "alpha": 107.77, "beta": 97.2, "gamma": 105.14}, "sites": [["Y", "2i", 0.0294, 0.7171, 0.9163], ["Y", "2i", 0.115, 0.0403, 0.7532], ["Y", "2i", 0.3583, 0.1288, 0.1693], ["Ir", "1a", 0, 0, 0], ["I", "2i", 0.0876, 0.3736, 0.8162], ["I", "2i", 0.209, 0.7316, 0.6428], ["I", "2i", 0.2705, 0.0919, 0.468], ["I", "2i", 0.3615, 0.4615, 0.2771], ["I", "2i", 0.451, 0.8102, 0.0932]], "relaxed_in": "r²SCAN+rVV10", "starting_structure": "a calculated one from the Materials Project"}, "ground_state": {"method": "r²SCAN+rVV10", "program": "dft", "energy_above_hull_meV_per_atom": 0, "band_gap_eV": 0.2, "band_gap_with_spin_orbit_eV": 0.16, "magnetic_order": "ferromagnetic", "kind_of_order_is_decided_in_this_method": false}, "notes_on_the_results": {"notes": ["Both edges belong to the minority spin.", "The gap with spin–orbit coupling is HSE06's, less the 0.04 eV that the coupling takes from the gap in r²SCAN+rVV10 on this structure.", "The coupling changes the ground state's gap by at most a third, and on average narrows its direct gaps by under a third of the least one, so the bands are taken not to be inverted by it.", "The remaining notes are on the crystal's structure and ground state.", "The magnetic order is undecided, since a rougher run with opposed spins, which are slight within the atomic spheres, ended near or below parallel spins and wasn't followed up."]}, "run_times": {"this_property": ["HSE06 single point with band energies, 2 runs (17 atoms, 12 k-points, spin-polarised): 1.8 min (bands at 10 k-points) and 2.1 min (bands at 14 k-points) on 32 vCPUs (AMD EPYC).", "PBEsol+U single point (17 atoms, 8 k-points, spin-polarised): 21 s on 4 vCPUs (AMD EPYC).", "HSE06 single point (17 atoms, 12 k-points, spin-polarised): 5.4 min on 32 vCPUs (AMD EPYC).", "Together these used 5.0 vCPU-hours."]}}